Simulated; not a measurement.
{"formula": "CaPtGe2", "space_group": "Cmcm", "property": "Bader charges", "method": {"name": "r²SCAN, with Bader's analysis of the density", "program": "our DFT code", "known_error": "In our tests on over 100 crystals, our DFT code's and VASP's mean charges of an element differed by 0.01 e in the median, and by about 0.3 e at most, in perchlorates, where our DFT code's match a calculation with all the electrons."}, "notes": ["Sites are numbered by element in the order of the structure's list, and are given only where an element's atoms differ by 0.05 e or more.", "A Bader charge is not an oxidation state: in a salt it's usually smaller, and in an alloy it also counts how the atoms share the space.", "Our own script averages the atoms' charges, and gives any maximum of the density on a bond between two like atoms of a non-metal or metalloid to those atoms.", "Electrons between the atoms, as in an electride, count as an atom's unless the density has a maximum there.", "The values leave out spin–orbit coupling."], "structure": {"cell": {"a": 4.446, "b": 15.975, "c": 8.866}, "sites": [["Ca", "4a", 0, 0, 0], ["Ca", "4c", 0, 0.2012, 0.25], ["Pt", "8f", 0, 0.3511, 0.4993], ["Ge", "4c", 0, 0.4211, 0.25], ["Ge", "4c", 0, 0.5738, 0.25], ["Ge", "8f", 0, 0.1967, 0.6017]], "relaxed_in": "r²SCAN", "starting_structure": "a calculated one from the Open Quantum Materials Database"}, "values": {"mean_charges_e": {"Ca": 1.41, "Pt": -1.27, "Ge": -0.07}, "charges_of_unlike_sites_e": {"Ca1": 1.45, "Ca2": 1.38, "Ge1": -0.01, "Ge2": -0.46, "Ge3": 0.09}, "mean_basin_volumes_Å3": {"Ca": 13.5, "Pt": 24.8, "Ge": 20.2}}, "ground_state": {"method": "r²SCAN", "program": "our DFT code", "energy_above_hull_meV_per_atom": 0, "magnetic_order": "none"}, "run_times": {"this_property": ["Our DFT code, r²SCAN single point with Bader charges (16 atoms, 288 k-points): 19 s on 16 vCPUs (AMD EPYC)."]}}